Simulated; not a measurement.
{"step": "CH3Cl* → CH3* + Cl*", "face": "Mo(111)", "about": "Part of a network of reactions for the thermal atomic layer deposition of Mo on itself. The slab was cut from the crystal at rev-vdW-DF2's lattice (a = 3.149 Å), and is 9.7 Å thick, with its lowest 50% of atoms held. In rev-vdW-DF2 its surface energy is 8% above that of the lowest face that was tried, (110). In rev-vdW-DF2's tests of this slab with Cl, CO and an adatom, a finer k-mesh than the energies' moved an energy of adsorption by up to 0.03 eV (1.5%), a wider cell (where the site was the same) by 0.010 eV (0.6%), and more held layers by 0.06 eV (3.7%), where the percentages are of those energies' mean size.", "method": "Plane-wave PAW DFT in our DFT code. rev-vdW-DF2 made the structures and vibrations, from starts that learned potentials proposed, and r²SCAN+rVV10, optB88-vdW and RPBE are single points on those structures. optB88-vdW is close kin to rev-vdW-DF2, so their agreement shows little, and RPBE has no dispersion, so it binds large fragments too weakly. A star marks what is adsorbed. Each fragment is alone in its cell on a clean face, where a film that grows is crowded and rough. Energies are electronic, with no zero-point energy unless they say so. The slab is Mo84, with its lowest 42 atoms held, in a cell of 1.20 nm² by 27.5 Å, with a dipole correction. Its k-mesh is 2×2 shifted for structures and 3×3 shifted for energies, which are extrapolated from a Gaussian smearing of 0.2 eV. Each energy had a search for lower electronic states. rev-vdW-DF2's also tested for a magnet, and the other methods have spin only where it found one. Wavenumbers are with the slab held still, so by the reduced mass the stretch of a bond to one of its atoms is too low, by up to about half where that atom is much the lighter. Reactants and products are each at their lowest found, and apart, from runs that aren't among those timed here. Free molecules and solids were relaxed in rev-vdW-DF2 too, in cells and meshes of their own, and each method has one cutoff for them and the slab. Atoms count as bonded within 1.22 times the sum of their covalent radii plus 0.1 Å, and hollows of different stacking aren't told apart.", "search": "The learned potential PET-MAD began 18 scans and 40 guesses with the bonds half made, and refined the lowest, which it also tried at 24 other places. Another learned potential climbed from 32 copies of the lowest tops. DFT tried 3 of the lowest paths, and a lower one may exist. Moves between sites and conformers are taken to be faster than the step. One calculator jumped between all these structures, which is the likely cause of any warning on its trajectory's energy.", "known_errors": ["Against 15 barriers of small molecules on Ru, Rh, Ir and NiAl, derived from measurements (three are those of functionals that match molecular beams, one of them RPBE), the mean absolute error was 0.41 eV (46% of the mean size) in rev-vdW-DF2, 0.50 (55%) in r²SCAN+rVV10, 0.35 (39%) in optB88-vdW and 0.16 (18%) in RPBE. On average rev-vdW-DF2 put the 7 from the gas 0.56 eV (77%) too low, the 5 splittings on the surface 0.29 eV (31%) too low and the 3 recombinations 0.28 eV (22%) too high. In rev-vdW-DF2, 29 differences between them of over 0.2 eV (0.87 on average) were 58% off, and 86% had the right sign. So rev-vdW-DF2 missed our pass mark (0.2 eV and 25%, with differences under 50% off and 85% right in sign). RPBE met it. Trends between faces are barely tested. No measured case had a halogen, a precursor or a large ligand, or was on Mo or a silicide.", "A random 162 steps were searched again on PET-MAD alone, about three times as hard and from another seed. In rev-vdW-DF2 its top was over 0.1 eV lower (about 14% of a typical barrier) in 24, and that much higher in 11. Only 10 of the lower ones were converged saddles that lead to the products, and those were at most 0.5 eV lower.", "As a test of the program alone, VASP made r²SCAN+rVV10 single points on the same structures for 1099 steps of smaller fragments without spin. Its barriers differed from our DFT code's by a mean 0.004 eV (0.6% of their mean size), and by at most 0.03."], "outcome": "The top is a saddle that was converged on DFT's forces, with a negative curvature along its mode. DFT relaxations from its two sides gave the structures before and after it. Those could stop at 0.05 eV/Å, so either may be a shelf and no true minimum.", "top_above_the_reactants_eV": {"rev-vdW-DF2": 0.27, "r²SCAN+rVV10": 0.23, "optB88-vdW": 0.31, "RPBE": 0.59, "range": "0.36 eV, 103% of their mean size (0.08 eV without RPBE)"}, "top_above_the_free_molecule_eV": {"rev-vdW-DF2": -0.32, "r²SCAN+rVV10": -0.47, "optB88-vdW": -0.33, "RPBE": 0.48, "range": "0.95 eV, 238% of their mean size (0.15 eV without RPBE)", "signs": "differ, but only by RPBE's"}, "reaction_energy_eV": {"rev-vdW-DF2": -2.36, "r²SCAN+rVV10": -2.66, "optB88-vdW": -2.34, "RPBE": -2.04, "range": "0.62 eV, 26% of their mean size (0.32 eV without RPBE)", "signs": "agree"}, "rates": {"about": "By transition-state theory, at kT/h over the highest in free energy of the top and the two sides, with no tunnelling, diffusion or count of equivalent paths. Where two fragments meet, a constant is per site, and is to be multiplied by both coverages. The adsorbate's atoms vibrate harmonically on a rigid slab, with imaginary modes and those under 50 cm⁻¹ raised to that, which understates the entropy of what is loosely bound.", "°C": [200, 300, 400], "forward": {"rev-vdW-DF2_zero_point_change_to_the_top_eV": -0.08, "rev-vdW-DF2_prefactor_over_the_top_at_300_°C_per_s": "7.9e+11", "log10_rate_constant_per_s": {"rev-vdW-DF2": [9.8, 10.2, 10.5], "r²SCAN+rVV10": [10.3, 10.6, 10.8], "optB88-vdW": [9.4, 9.9, 10.2], "RPBE": [6.4, 7.4, 8.1], "range": [3.9, 3.2, 2.7], "range_without_RPBE": [0.9, 0.7, 0.6]}}, "backward": {"rev-vdW-DF2_zero_point_change_to_the_top_eV": 0.02, "rev-vdW-DF2_prefactor_over_the_top_at_300_°C_per_s": "1.0e+13", "log10_rate_constant_per_s": {"rev-vdW-DF2": [-15.3, -10.3, -6.8], "r²SCAN+rVV10": [-18.0, -12.6, -8.7], "optB88-vdW": [-15.5, -10.5, -7.0], "RPBE": [-15.3, -10.3, -6.8], "range": [2.7, 2.3, 1.9], "range_without_RPBE": [2.7, 2.3, 1.9]}}, "from_the_gas": {"about": "Of an ideal gas that is trapped at every collision, and then either leaves or takes this step, on 15 sites a nm².", "collisions_per_site_and_s_at_10_Pa": [11000.0, 10000.0, 9500.0], "log10_chance_per_collision": {"rev-vdW-DF2": [-0.1, -0.2, -0.3], "r²SCAN+rVV10": [0.0, 0.0, 0.0], "optB88-vdW": [0.0, -0.1, -0.3], "RPBE": [-7.7, -6.7, -6.0], "range": [7.7, 6.7, 6.0], "range_without_RPBE": [0.1, 0.2, 0.3]}}}, "in_rev-vdW-DF2": {"apart": {"CH3Cl*": "Cl to 1 Mo", "CH3*": "C to 3 Mo", "Cl*": "Cl to 3 Mo"}, "along_the_path": {"before": {"eV_against_the_top_on_the_structures_mesh": -0.15, "parting_C1–Cl5_Å": 1.86, "bonded": "Cl to 2 Mo"}, "top": {"eV_against_the_top_on_the_structures_mesh": 0.0, "parting_C1–Cl5_Å": 2.04, "bonded": "Cl to 2 Mo"}, "after": {"eV_against_the_top_on_the_structures_mesh": -2.36, "parting_C1–Cl5_Å": 3.72, "bonded": "C to 1 Mo; Cl to 3 Mo"}}, "at_the_top": {"bonds_to_the_slab_Å": {"Cl5–Mo(s)": [2.56, 2.64]}, "own_bonds_Å": {"C1–H2": 1.1, "C1–H3": 1.09, "C1–H4": 1.1, "C1–Cl5": 2.04}, "bader_charge_e": -0.31, "bader_charges_e": {"C1": -0.07, "H2": 0.04, "H3": 0.07, "H4": 0.05, "Cl5": -0.41}, "work_function_eV": {"clean": 4.27, "with_it": 3.83}, "d_band_centre_of_the_bonded_atoms_when_clean_eV": -0.15, "largest_move_of_a_slab_atom_Å": 0.12, "wavenumbers_cm-1": "267i 52 88 119 134 189 285 690 797 1053 1382 1395 2845 2982 3077", "structure_Å": "C1 0.00 0.00 2.43; H2 1.06 0.02 2.14; H3 -0.15 -0.02 3.51; H4 -0.67 -0.69 1.88; Cl5 -0.64 1.81 1.75; Mo(s) -0.07 1.35 -0.70; Mo(s) -2.65 1.85 0.04"}}, "notes": ["No barrier was sought between the gas and its adsorbed state."], "run_times": ["a search for a fragment's poses with the learned potential PET-MAD (89 atoms): 152 s on 16 vCPUs (Intel Xeon).", "a search for a step's saddles with the learned potential PET-MAD (89 atoms): 976 s on 16 vCPUs (AMD EPYC).", "rev-vdW-DF2 search for a saddle and its ends in our DFT code, with the learned potential PET-MAD choosing the steps, 2 runs (89 atoms): 1,147 to 2,620 s each on 16 vCPUs (AMD EPYC, Intel Xeon).", "rev-vdW-DF2 relaxation of a slab in our DFT code (84 atoms): 71 s on 16 vCPUs (Intel Xeon).", "rev-vdW-DF2 single point on a slab in our DFT code, with a search for lower electronic states, 3 runs (84 to 89 atoms): 73 to 595 s each on 16 vCPUs (AMD EPYC, Intel Xeon).", "r²SCAN+rVV10 single point on a slab in our DFT code, with a search for lower electronic states, 2 runs (84 to 89 atoms): 220 to 573 s each on 16 vCPUs (AMD EPYC, Intel Xeon).", "optB88-vdW single point on a slab in our DFT code, with a search for lower electronic states, 2 runs (84 to 89 atoms): 70 to 141 s each on 16 vCPUs (AMD EPYC, Intel Xeon).", "RPBE single point on a slab in our DFT code, with a search for lower electronic states, 2 runs (84 to 89 atoms): 68 to 80 s each on 16 vCPUs (AMD EPYC).", "searches for saddles and their ends with a learned potential, and not DFT (89 atoms): 29 s on one shared H100.", "rev-vdW-DF2 force constants of an adsorbate by finite differences in our DFT code (89 atoms): 1,481 s on 16 vCPUs (Intel Xeon)."]}